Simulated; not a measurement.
{"formula": "Ni3P", "space_group": "Cmcm", "property": "shifts of the vibrations at Γ with pressure", "method": {"name": "harmonic modes at Γ, from force constants by perturbation theory in r²SCAN, in cells with 2% less and more volume, with the shape and atoms relaxed", "program": "The DFT code, with our own scripts for the modes and their slopes", "known_error": "In our only test on a metal, Sb, the slope was nearly twice the measured one, while in 14 insulators without moments, half of 62 measured slopes, all under 10 cm⁻¹ per GPa, were met within 0.4."}, "notes": ["A Grüneisen parameter is −d ln ν/d ln V, and a slope is that times the frequency over the bulk modulus, both at zero pressure and 0 K.", "In our tests, two codes' Grüneisen parameters differed by up to 0.15 for lines above 170 cm⁻¹, and mostly by up to 0.4 for those from 90 to 150, and none under 90 was compared. For a line near 90 cm⁻¹ that pressure softens fast, they were −5.9 and −4.4.", "In our tests on 20 non-magnetic metals in r²SCAN, 1.5 times the k-points along each axis changed the highest line's Grüneisen parameter by 3% or less in 18, and by 10 and 14% in the other two.", "The k-points can move a metal's low modes far: in our tests a denser mesh raised one by half in one metal, and made a large imaginary one real in another."], "caution": "Some of these results are doubtful; see the notes after them.", "structure": {"cell": {"a": 3.353, "b": 7.785, "c": 6.58}, "sites": [["Ni", "4c", 0, 0.0567, 0.25], ["Ni", "8f", 0, 0.3563, 0.0588], ["P", "4c", 0, 0.7593, 0.25]], "relaxed_in": "r²SCAN", "starting_structure": "a calculated one from the Alexandria database"}, "values": {"highest_mode_slope_cm-1_per_GPa": 3.3, "highest_mode_gruneisen_parameter": 1.68, "least_gruneisen_parameter_of_modes_from_50_cm-1": 1.6, "modes": [{"frequency_cm-1": 137, "symmetry": "B3g", "allowed_in": "Raman", "gruneisen_parameter": 2.4, "slope_cm-1_per_GPa": 1.5, "kinetic_energy_and_motion": "Ni 100%"}, {"frequency_cm-1": 140, "symmetry": "B1u", "allowed_in": "infrared", "gruneisen_parameter": 1.6, "slope_cm-1_per_GPa": 1.0, "kinetic_energy_and_motion": "Ni 100%"}, {"frequency_cm-1": 148, "symmetry": "Ag", "allowed_in": "Raman", "gruneisen_parameter": 1.6, "slope_cm-1_per_GPa": 1.1, "kinetic_energy_and_motion": "Ni 69%, P 31%"}, {"frequency_cm-1": 149, "symmetry": "B1g", "allowed_in": "Raman", "gruneisen_parameter": 2.2, "slope_cm-1_per_GPa": 1.5, "kinetic_energy_and_motion": "Ni 88%"}, {"frequency_cm-1": 159, "symmetry": "Au", "allowed_in": "neither Raman nor infrared", "gruneisen_parameter": 2.6, "slope_cm-1_per_GPa": 1.9, "kinetic_energy_and_motion": "Ni 100%"}, {"frequency_cm-1": 173, "symmetry": "B1u", "allowed_in": "infrared", "gruneisen_parameter": 2.17, "slope_cm-1_per_GPa": 1.7, "kinetic_energy_and_motion": "Ni 93%"}, {"frequency_cm-1": 203, "symmetry": "B3u", "allowed_in": "infrared", "gruneisen_parameter": 3.01, "slope_cm-1_per_GPa": 2.8, "kinetic_energy_and_motion": "Ni 99%"}, {"frequency_cm-1": 206, "symmetry": "B3g", "allowed_in": "Raman", "gruneisen_parameter": 2.36, "slope_cm-1_per_GPa": 2.2, "kinetic_energy_and_motion": "Ni 100%"}, {"frequency_cm-1": 223, "symmetry": "B2u", "allowed_in": "infrared", "gruneisen_parameter": 1.97, "slope_cm-1_per_GPa": 2.0, "kinetic_energy_and_motion": "Ni 96%"}, {"frequency_cm-1": 231, "symmetry": "B1g", "allowed_in": "Raman", "gruneisen_parameter": 1.88, "slope_cm-1_per_GPa": 2.0, "kinetic_energy_and_motion": "Ni 92%"}, {"frequency_cm-1": 232, "symmetry": "Ag", "allowed_in": "Raman", "gruneisen_parameter": 2.0, "slope_cm-1_per_GPa": 2.1, "kinetic_energy_and_motion": "Ni 83%, P 17%"}, {"frequency_cm-1": 244, "symmetry": "B2g", "allowed_in": "Raman", "gruneisen_parameter": 1.64, "slope_cm-1_per_GPa": 1.8, "kinetic_energy_and_motion": "Ni 100%"}, {"frequency_cm-1": 259, "symmetry": "B2u", "allowed_in": "infrared", "gruneisen_parameter": 2.05, "slope_cm-1_per_GPa": 2.4, "kinetic_energy_and_motion": "Ni 100%"}, {"frequency_cm-1": 276, "symmetry": "B3g", "allowed_in": "Raman", "gruneisen_parameter": 1.98, "slope_cm-1_per_GPa": 2.5, "kinetic_energy_and_motion": "Ni 93%"}, {"frequency_cm-1": 299, "symmetry": "Ag", "allowed_in": "Raman", "gruneisen_parameter": 2.22, "slope_cm-1_per_GPa": 3.0, "kinetic_energy_and_motion": "Ni 95%"}, {"frequency_cm-1": 327, "symmetry": "B2u", "allowed_in": "infrared", "gruneisen_parameter": 2.2, "slope_cm-1_per_GPa": 3.3, "kinetic_energy_and_motion": "P 80%, Ni 20%; stretches Ni–P"}, {"frequency_cm-1": 344, "symmetry": "Ag", "allowed_in": "Raman", "gruneisen_parameter": 2.3, "slope_cm-1_per_GPa": 3.6, "kinetic_energy_and_motion": "Ni 53%, P 47%; stretches Ni–P"}, {"frequency_cm-1": 393, "symmetry": "B3u", "allowed_in": "infrared", "gruneisen_parameter": 1.9, "slope_cm-1_per_GPa": 3.4, "kinetic_energy_and_motion": "P 84%, Ni 16%; stretches Ni–P"}, {"frequency_cm-1": 398, "symmetry": "B1g", "allowed_in": "Raman", "gruneisen_parameter": 1.93, "slope_cm-1_per_GPa": 3.5, "kinetic_energy_and_motion": "P 80%, Ni 20%; stretches Ni–P"}, {"frequency_cm-1": 399, "symmetry": "B1u", "allowed_in": "infrared", "gruneisen_parameter": 1.9, "slope_cm-1_per_GPa": 3.5, "kinetic_energy_and_motion": "P 78%, Ni 22%; stretches Ni–P"}, {"frequency_cm-1": 435, "symmetry": "B3g", "allowed_in": "Raman", "gruneisen_parameter": 1.68, "slope_cm-1_per_GPa": 3.3, "kinetic_energy_and_motion": "P 93%; stretches Ni–P"}], "bulk_modulus_GPa": 219, "percent_change_of_axes_for_1_percent_of_volume": {"a": 0.38, "b": 0.31, "c": 0.31}}, "measured": ["Measured on Ni3P (I-4): bulk modulus 195 GPa (295 K, synchrotron XRD in a diamond anvil cell with neon).", "Measured on Ni3P (schreibersite, I-4): bulk modulus 195 GPa (298 K, isothermal, third-order Birch-Murnaghan fit, powder and single-crystal data, synchrotron XRD compression)."], "ground_state": {"method": "r²SCAN", "program": "dft", "energy_above_hull_meV_per_atom": 7, "magnetic_order": "none"}, "notes_on_the_results": {"notes": ["If it's really a metal, free electrons largely hide the infrared lines.", "A separate calculation of its harmonic spectrum, by frozen waves, found no imaginary mode at its own wavevectors.", "The remaining notes are on the crystal's structure and ground state.", "The crystal lies 7 meV per atom above another structure of this formula, a measured one (COD 9011823) in space group I-4."]}, "run_times": {"this_property": ["r²SCAN relaxation in a fixed cell, 8 runs (8 atoms, 1,024 k-points): from 9 s (1 step) to 16 s (3 steps) on 16 vCPUs (AMD EPYC), summing to 1.7 min.", "r²SCAN DFPT Γ-point phonons with their ground state, 3 runs (8 atoms, 1,024 k-points): 12 to 13 min each on 16 vCPUs (AMD EPYC), summing to 37 min.", "Together these used 10 vCPU-hours."]}}